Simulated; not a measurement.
{"formula": "AuHfN", "space_group": "Pmmn", "property": "electric field gradients and quadrupole couplings", "method": {"name": "r²SCAN", "program": "dft", "known_error": "These runs use's own PAW data, which differ from the ground state's."}, "notes": ["The gradients are for atoms at rest. Vzz is the tensor's principal value of largest size. A coupling is the size of eQVzz/h, for the isotope's tabulated quadrupole moment Q (Stone, IAEA, INDC(NDS)-0833, 2021).", "Spin–orbit coupling is left out, which can move the gradients at and beside Au and Hf. In our tests it moved some heavy elements' by next to nothing, and Bi's in Bi₂Se₃ by over half."], "caution": "Some of these results are doubtful; see the notes after them.", "structure": {"origin_choice": 2, "cell": {"a": 3.708, "b": 4.032, "c": 6.404}, "sites": [["Au", "2a", 0.25, 0.25, 0.0001], ["Hf", "2b", 0.25, 0.75, 0.636], ["N", "2a", 0.25, 0.25, 0.5226]], "relaxed_in": "r²SCAN", "starting_structure": "a calculated one from the Alexandria database"}, "values": {"sites": {"Au": {"Vzz_1e21_V_per_m2": 37.6, "asymmetry": 0.16, "Vzz_axis": "along c (towards a neighbouring N)", "isotope": "197Au", "quadrupole_coupling_size_MHz": 497, "highest_NQR_line_MHz": 249}, "Hf": {"Vzz_1e21_V_per_m2": 21.3, "asymmetry": 0.37, "isotope": "177Hf", "quadrupole_coupling_size_MHz": 1738, "highest_NQR_line_MHz": 367}, "N": {"Vzz_1e21_V_per_m2": 1.03, "asymmetry": 0.26, "isotope": "14N", "quadrupole_coupling_size_MHz": 0.509, "highest_NQR_line_MHz": 0.414}}}, "ground_state": {"method": "r²SCAN", "program": "dft", "energy_above_hull_meV_per_atom": 39, "magnetic_order": "none"}, "notes_on_the_results": {"notes": ["By Löwdin's projections in the DFT code, Au's d orbitals hold 9.64 electrons, and dxy + dx²−y² − (dxz + dyz)/2 − dz² is −0.01, with z along the axis of Vzz. These counts move charge from anions to cations, so they compare only between sites with like neighbours, and to about 0.03 electron. A positive imbalance makes Vzz more positive, but uneven p orbitals, which aren't counted, often outweigh it.", "The gradient at Au is less sure than the known error says. Those of linear gold(I) were 11 to 38% too small, and those of square-planar gold(III) up to 1.9 mm/s off, most of all where the measured one is near zero.", "At Hf and N, a coarser mesh of k-points may change the gradient by up to a quarter, or by 0.04 × 10²¹ V/m² where it is small."]}, "run_times": {"this_property": ["r²SCAN single point with electric field gradients (6 atoms, 4,032 k-points): 1.8 min on 4 vCPUs (Intel Xeon).", "r²SCAN single point with electric field gradients on a coarser k-mesh as a check (6 atoms, 1,848 k-points): 15 s on 4 vCPUs (AMD EPYC).", "r²SCAN single point (6 atoms, 900 k-points): 28 s on 4 vCPUs (AMD EPYC).", "Together these used 10 vCPU-minutes."]}}